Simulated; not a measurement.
{"formula": "Ni3OF5", "space_group": "Pm", "property": "Bader charges", "method": {"name": "r²SCAN+U (U = 2.4 eV on Ni), with Bader's analysis of the density", "program": "our DFT code", "known_error": "In our tests on over 100 crystals, our DFT code's and VASP's mean charges of an element differed by 0.01 e in the median, and by about 0.3 e at most, in perchlorates, where our DFT code's match a calculation with all the electrons."}, "notes": ["A Bader charge is not an oxidation state: in a salt it's usually smaller, and in an alloy it also counts how the atoms share the space.", "Our own script averages the atoms' charges, and gives any maximum of the density on a bond between two like atoms of a non-metal or metalloid to those atoms.", "The remaining notes are on the crystal's structure and ground state.", "In our tests on five chlorides and bromides, the gap in r²SCAN with a U was up to 1.5 eV too narrow. We have tested no fluoride, whose gap may be several eV too narrow.", "r²SCAN+U can choose the wrong magnetic order, or give one to a crystal that really has none."], "structure": {"cell": {"a": 6.578, "b": 3.055, "c": 10.413, "beta": 108.57}, "sites": [["Ni", "1a", 0, 0, 0], ["Ni", "1a", 0.3153, 0, 0.6571], ["Ni", "1a", 0.6519, 0, 0.3281], ["Ni", "1b", 0.158, 0.5, 0.341], ["Ni", "1b", 0.4789, 0.5, 0.9937], ["Ni", "1b", 0.8181, 0.5, 0.6642], ["O", "1a", 0.2201, 0, 0.4637], ["O", "1b", 0.1864, 0.5, 0.9983], ["F", "1a", 0.0869, 0, 0.2033], ["F", "1a", 0.4194, 0, 0.86], ["F", "1a", 0.5569, 0, 0.1269], ["F", "1a", 0.7497, 0, 0.5311], ["F", "1a", 0.8859, 0, 0.7954], ["F", "1b", 0.1212, 0.5, 0.6654], ["F", "1b", 0.4542, 0.5, 0.3259], ["F", "1b", 0.5171, 0.5, 0.6643], ["F", "1b", 0.788, 0.5, 0.9962], ["F", "1b", 0.8505, 0.5, 0.333]], "relaxed_in": "r²SCAN+U (U = 2.4 eV on Ni)", "starting_structure": "a calculated one from the Alexandria database"}, "values": {"mean_charges_e": {"Ni": 1.51, "O": -0.77, "F": -0.75}, "mean_basin_volumes_Å3": {"Ni": 8.6, "O": 12.5, "F": 12.2}}, "ground_state": {"method": "r²SCAN+U", "program": "our DFT code", "energy_above_hull_meV_per_atom": 70, "magnetic_order": "antiferromagnetic"}, "run_times": {"this_property": ["Our DFT code, r²SCAN+U single point with Bader charges (36 atoms, 100 k-points, spin-polarised): 3.1 min on 16 vCPUs (Intel Xeon)."]}}